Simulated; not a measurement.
{"formula": "NbVCr", "space_group": "Imma", "property": "magnetic moments under pressure", "method": {"name": "r²SCAN, from cells of slightly less and more volume with the shape and atoms relaxed, at 0 K", "program": "dft", "known_error": "In our tests of r²SCAN on three strongly magnetic metals, the net moment's fall with pressure was within 12% of the measured one in two of them, but three times too small in YFe₂, and in 29 crystals whose d ln m/d ln V was 1 or more, another meta-GGA found no magnetic order in half, and typically differed by a factor of two in the rest."}, "notes": ["The remaining notes are on the crystal's structure and ground state.", "r²SCAN puts the magnetic metals Cr, Fe and Co too low in energy beside many of their compounds, so one that has been made can seem unstable, most of all where that element is among its competing phases."], "caution": "The crystal's structure or ground state is in some doubt; see the notes after the results.", "structure": {"cell": {"a": 4.914, "b": 5.039, "c": 6.996}, "sites": [["Nb", "4e", 0, 0.25, 0.6238], ["V", "4a", 0, 0, 0], ["Cr", "4c", 0.25, 0.25, 0.25]], "relaxed_in": "r²SCAN", "starting_structure": "a calculated one from the Materials Project"}, "values": {"log_moment_slope_with_log_volume": null, "hydrostatic_bulk_modulus_GPa": 196}, "ground_state": {"method": "r²SCAN", "program": "dft", "energy_above_hull_meV_per_atom": 23, "magnetic_order": "antiferromagnetic", "kind_of_order_is_decided_in_this_method": false}, "notes_on_the_results": {"notes": ["With 2% less and more volume (steps of 0.02 in ln V), and the shape and atoms relaxed, in the same magnetic order, the pressure changes by +4.42 and −3.43 GPa, which is a bulk modulus of 196 GPa. Each 1% of volume changes a by 0.32%, b by 0.33% and c by 0.36%.", "The moments are lost when squeezed, so no slope is given. From the squeezed cell to the stretched one, the integral of the spin density's size is 0.000, 0.108 and 0.307 μB per atom.", "The remaining notes are on the crystal's structure and ground state.", "The magnetic order is undecided, since the lowest states are too close to rank with confidence. DFT often gives a metal weak moments that the real one lacks, so this one's may not be real."]}, "run_times": {"this_property": ["r²SCAN relaxation in a fixed cell, 10 runs (6 atoms, 10×10×10 k-mesh, spin-polarised): from 19 s (1 step) to 33 s (3 steps) on 16 vCPUs (AMD EPYC), summing to 4.6 min."]}}